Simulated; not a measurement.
{"formula": "C30H28CuN8O6S2", "space_group": "P-1", "property": "orbital make-up of the electronic states", "method": {"name": "r²SCAN+rVV10, with Löwdin's projections of the states", "program": "our DFT code", "known_error": "In our tests on 61 crystals, our DFT code and VASP agreed within 0.05 eV on a centre and 1 point on a share nine times in ten, but another choice of orbitals often changes a share by 10 to 60% of itself, and typically moves a centre by 0.1 eV, or by 0.3 for an early metal's d and 0.7 for a metal's p."}, "notes": ["Our DFT code projects the states on free atoms' orbitals, made orthogonal by Löwdin's method, and our own script averages over energy, so counts and shares are approximate.", "A shell's centre is the mean energy of the middle 80% of its filled states, over all its element's atoms, and its marks are the means around their 10% and 90% points. Its count includes its share of the bonds, so a formally empty shell has one too.", "Energies are from the valence-band top, and states are counted down to −12 eV. A shell may have gaps between its marks, so its centre is a mean and needn't be a level. Weight in a distant band can pull a mark far out, and the centre too.", "The shares of the highest filled and the lowest empty state are means over any states that are degenerate with them. Those within 0.3 eV can differ, since a flatter band nearby can outweigh that state.", "The rest of the states lies in shells that aren't named, such as most elements' outer s, or in no orbital, as between the atoms. Most metals' empty p shells aren't projected on, so their neighbours' counts and shares take in part of that weight.", "The remaining notes are on the crystal's structure and ground state.", "Without a U, the gap in r²SCAN+rVV10 of a compound with moments on an open d shell can be several times too narrow.", "r²SCAN+rVV10 can choose the wrong magnetic order, or give one to a crystal that really has none."], "caution": "Some of these results are doubtful; see the notes after them.", "values": {"filled_shells": {"Cu 3d": {"electrons_per_atom": 9.2, "centre_eV": -2.18, "lower_mark_eV": -4.9, "upper_mark_eV": -0.6}, "C 2p": {"electrons_per_atom": 2.7, "centre_eV": -5.21, "lower_mark_eV": -9.5, "upper_mark_eV": -1.9}, "O 2p": {"electrons_per_atom": 4.5, "centre_eV": -3.96, "lower_mark_eV": -8.8, "upper_mark_eV": -1.3}, "N 2p": {"electrons_per_atom": 3.2, "centre_eV": -5.34, "lower_mark_eV": -9.5, "upper_mark_eV": -0.8}, "H 1s": {"electrons_per_atom": 0.7, "centre_eV": -6.07, "lower_mark_eV": -10.2, "upper_mark_eV": -3.1}, "S 3p": {"electrons_per_atom": 4.3, "centre_eV": -1.69, "lower_mark_eV": -5.5, "upper_mark_eV": -0.2}}, "shares_within_0.3_eV_of_the_valence_band_top_percent": {"S 3p": 55, "N 2p": 26, "Cu 3d": 11, "C 2p": 3, "O 2p": 2, "H 1s": 1, "the rest": 3}, "shares_within_0.3_eV_of_the_conduction_band_bottom_percent": {"O 2p": 35, "N 2p": 26, "C 2p": 21, "Cu 3d": 12, "S 3p": 1, "the rest": 5}, "shares_of_the_highest_filled_state_percent": {"S 3p": 46, "N 2p": 28, "Cu 3d": 15, "C 2p": 3, "H 1s": 1, "the rest": 6}, "shares_of_the_lowest_empty_state_percent": {"Cu 3d": 53, "N 2p": 19, "C 2p": 7, "O 2p": 4, "S 3p": 3, "H 1s": 2, "the rest": 12}, "other_spins_edge_below_the_valence_band_top_eV": 0.12, "other_spins_edge_above_the_conduction_band_bottom_eV": 0.03, "top_and_bottom_have_opposite_spins": true}, "structure": {"cell": {"a": 7.052, "b": 9.852, "c": 12.492, "alpha": 101.95, "beta": 106.86, "gamma": 106.79}, "sites": [["Cu", "1a", 0, 0, 0], ["C", "2i", 0.0098, 0.9836, 0.2335], ["C", "2i", 0.0237, 0.3352, 0.5238], ["C", "2i", 0.0128, 0.6548, 0.1295], ["C", "2i", 0.0373, 0.5014, 0.9487], ["C", "2i", 0.071, 0.0528, 0.683], ["C", "2i", 0.0761, 0.7057, 0.7173], ["C", "2i", 0.1357, 0.3561, 0.3612], ["C", "2i", 0.1854, 0.3757, 0.4812], ["C", "2i", 0.1862, 0.729, 0.5566], ["C", "2i", 0.2398, 0.7507, 0.6767], ["C", "2i", 0.2903, 0.106, 0.7118], ["C", "2i", 0.3283, 0.0814, 0.9028], ["C", "2i", 0.3435, 0.3121, 0.1403], ["C", "2i", 0.3405, 0.8318, 0.1316], ["C", "2i", 0.4219, 0.1178, 0.8237], ["O", "2i", 0.2468, 0.8726, 0.0516], ["O", "2i", 0.3205, 0.7129, 0.4089], ["O", "2i", 0.47, 0.1304, 0.4181], ["N", "2i", 0.118, 0.0339, 0.8753], ["N", "2i", 0.2236, 0.1876, 0.1125], ["N", "2i", 0.2414, 0.7406, 0.1808], ["N", "2i", 0.3571, 0.7737, 0.5131], ["H", "2i", 0.0393, 0.9622, 0.4035], ["H", "2i", 0.0375, 0.4386, 0.1037], ["H", "2i", 0.0459, 0.3509, 0.7991], ["H", "2i", 0.0586, 0.3533, 0.617], ["H", "2i", 0.0629, 0.2854, 0.922], ["H", "2i", 0.1139, 0.7207, 0.8105], ["H", "2i", 0.1793, 0.0274, 0.2525], ["H", "2i", 0.2103, 0.5605, 0.9808], ["H", "2i", 0.2624, 0.3898, 0.3284], ["H", "2i", 0.35, 0.4235, 0.5428], ["H", "2i", 0.3299, 0.7018, 0.2368], ["H", "2i", 0.3572, 0.1341, 0.6474], ["H", "2i", 0.4058, 0.7996, 0.7356], ["H", "2i", 0.4254, 0.0918, 0.9909], ["S", "2i", 0.4884, 0.5182, 0.8176]], "relaxed_in": "r²SCAN+rVV10", "starting_structure": "a measured one from the Crystallography Open Database"}, "ground_state": {"method": "r²SCAN+rVV10", "program": "our DFT code", "energy_above_hull_meV_per_atom": 301, "magnetic_order": "ferromagnetic", "kind_of_order_is_decided_in_this_method": false}, "notes_on_the_results": {"notes": ["What a shell has below the lowest energy that is counted, as in the 2s bands of N, O and F, is left out, so its count can be short. That limit may run through a band here, so the marks and centres of H 1s may depend on it.", "The remaining notes are on the crystal's structure and ground state.", "The crystal's relaxation moved far from the starting structure.", "Its volume ends 7% smaller than in the measured structure from which it began. The calculation leaves out thermal and zero-point expansion.", "The magnetic order is undecided, since the lowest states are too close to rank with confidence. The spins lie 7.1 Å or more apart and hardly couple, so they would be paramagnetic at all but the lowest temperatures."]}, "run_times": {"this_property": ["Our DFT code, r²SCAN+rVV10 single point with density of states (75 atoms, 36 k-points, 315-point k-mesh for the density of states, spin-polarised): 8.7 min on 16 vCPUs (AMD EPYC)."]}}